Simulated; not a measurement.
{"series": "CH3C(CH)O* + O* → CH3C(C)O* + OH*, on the clean faces of conductors", "what_changes": "the face", "about": "These values are gathered from the members' own records, and the series may have further members that aren't given here. A pair of members is compared in the methods that have both. The methods disagree on it if two put it in opposite orders, each by more than any stated margin, and it's otherwise too close to tell if one is within that margin. Signs are counted likewise. A percentage is null where the mean size is within the margin. Agreement between methods doesn't show that they're right.", "quantities": [{"quantity": "the reaction's energy, in eV", "methods_and_checks": ["Plane-wave PAW DFT. rev-vdW-DF2 made the structures and vibrations, from starts that learned potentials proposed, and r²SCAN+rVV10, optB88-vdW and RPBE are single points on those structures. optB88-vdW is close kin to rev-vdW-DF2, so their agreement shows little, and RPBE has no dispersion, so it binds large fragments too weakly. A star marks what is adsorbed. Each fragment is alone in its cell on a clean face, where a film that grows is crowded and rough. Energies are electronic, with no zero-point energy unless they say so. Against 9 binding energies of H, O and small molecules on Ru, Rh and Ir, derived from measurements, the mean absolute error was 0.33 eV (29% of the mean size) in rev-vdW-DF2, 0.49 (43%) in r²SCAN+rVV10, 0.33 (29%) in optB88-vdW and 0.29 (25%) in RPBE. In rev-vdW-DF2, all of them were too strong. RPBE's error is mostly that of NH₃ and two alkanes, which it binds too weakly or not at all. In rev-vdW-DF2, 7 differences between them of over 0.2 eV (0.61 on average) were 25% off, and 100% had the right sign. So rev-vdW-DF2 missed our pass mark (0.2 eV and 25%, with differences under 50% off and 85% right in sign). Trends between faces are barely tested. No measured case had a halogen, a precursor or a large ligand, or was on Mo or a compound."], "members": [{"member": "Co(0001)", "rev-vdW-DF2": 0.44, "r²SCAN+rVV10": 0.76, "optB88-vdW": 0.44, "RPBE": 0.36}, {"member": "Cu(111)", "rev-vdW-DF2": 0.27, "r²SCAN+rVV10": 0.29, "optB88-vdW": 0.29, "RPBE": 0.28}, {"member": "Mo(110)", "rev-vdW-DF2": 0.79, "r²SCAN+rVV10": 0.8, "optB88-vdW": 0.79, "RPBE": 0.78}, {"member": "Mo(321)", "rev-vdW-DF2": 0.04, "r²SCAN+rVV10": 0.01, "optB88-vdW": 0.11, "RPBE": -0.02}, {"member": "Ni(111)", "rev-vdW-DF2": 0.21, "r²SCAN+rVV10": 0.18, "optB88-vdW": 0.21, "RPBE": 0.23}, {"member": "Pt(111)", "rev-vdW-DF2": -0.1, "r²SCAN+rVV10": -0.03, "optB88-vdW": -0.1, "RPBE": -0.35}, {"member": "Rh(111)", "rev-vdW-DF2": 0.28, "r²SCAN+rVV10": 0.2, "optB88-vdW": 0.36, "RPBE": 0.46}, {"member": "Ru(10-15)", "rev-vdW-DF2": -0.43, "r²SCAN+rVV10": -0.48, "optB88-vdW": -0.37, "RPBE": -0.4}], "agreement": {"margin": 0.05, "all methods but RPBE": {"on_each_member's_sign": {"agree": 6, "disagree": 0, "too_close_to_tell": 2}, "on_each_pair's_order": {"agree": 24, "disagree": 1, "too_close_to_tell": 3}}, "all methods": {"on_each_member's_sign": {"agree": 6, "disagree": 0, "too_close_to_tell": 2}, "on_each_pair's_order": {"agree": 21, "disagree": 2, "too_close_to_tell": 5}}, "r²SCAN+rVV10 against rev-vdW-DF2": {"on_each_member's_sign": {"agree": 6, "disagree": 0, "too_close_to_tell": 2}, "on_each_pair's_order": {"agree": 24, "disagree": 0, "too_close_to_tell": 4}, "mean_difference": 0.0287, "mean_absolute_difference_as_percent_of_the_mean_size": 23.8, "mean_absolute_difference_in_changes_between_members_as_percent_of_their_mean_size": 29.9}, "optB88-vdW against rev-vdW-DF2": {"on_each_member's_sign": {"agree": 7, "disagree": 0, "too_close_to_tell": 1}, "on_each_pair's_order": {"agree": 27, "disagree": 0, "too_close_to_tell": 1}, "mean_difference": 0.0287, "mean_absolute_difference_as_percent_of_the_mean_size": 9.0, "mean_absolute_difference_in_changes_between_members_as_percent_of_their_mean_size": 9.2}, "RPBE against rev-vdW-DF2": {"on_each_member's_sign": {"agree": 7, "disagree": 0, "too_close_to_tell": 1}, "on_each_pair's_order": {"agree": 24, "disagree": 1, "too_close_to_tell": 3}, "mean_difference": -0.02, "mean_absolute_difference_as_percent_of_the_mean_size": 25.0, "mean_absolute_difference_in_changes_between_members_as_percent_of_their_mean_size": 31.8}}}, {"quantity": "the barrier, as the rise from the reactants to the highest of them, the top and the products, in eV", "methods_and_checks": ["Plane-wave PAW DFT. rev-vdW-DF2 made the structures and vibrations, from starts that learned potentials proposed, and r²SCAN+rVV10, optB88-vdW and RPBE are single points on those structures. optB88-vdW is close kin to rev-vdW-DF2, so their agreement shows little, and RPBE has no dispersion, so it binds large fragments too weakly. A star marks what is adsorbed. Each fragment is alone in its cell on a clean face, where a film that grows is crowded and rough. Energies are electronic, with no zero-point energy unless they say so. Against 15 barriers of small molecules on Ru, Rh, Ir and NiAl, derived from measurements (three are those of functionals that match molecular beams, one of them RPBE), the mean absolute error was 0.41 eV (46% of the mean size) in rev-vdW-DF2, 0.50 (55%) in r²SCAN+rVV10, 0.35 (39%) in optB88-vdW and 0.16 (18%) in RPBE. On average rev-vdW-DF2 put the 7 from the gas 0.56 eV (77%) too low, the 5 splittings on the surface 0.29 eV (31%) too low and the 3 recombinations 0.28 eV (22%) too high. In rev-vdW-DF2, 29 differences between them of over 0.2 eV (0.87 on average) were 58% off, and 86% had the right sign. So rev-vdW-DF2 missed our pass mark (0.2 eV and 25%, with differences under 50% off and 85% right in sign). RPBE met it. Trends between faces are barely tested. No measured case had a halogen, a precursor or a large ligand, or was on Mo or a silicide."], "members": [{"member": "Co(0001)", "rev-vdW-DF2": 1.27, "r²SCAN+rVV10": 1.31, "optB88-vdW": 1.34, "RPBE": 1.32}, {"member": "Cu(111)", "rev-vdW-DF2": 1.23, "r²SCAN+rVV10": 1.34, "optB88-vdW": 1.28, "RPBE": 1.27}, {"member": "Mo(110)", "rev-vdW-DF2": 1.26, "r²SCAN+rVV10": 1.33, "optB88-vdW": 1.32, "RPBE": 1.29}, {"member": "Mo(321)", "rev-vdW-DF2": 1.22, "r²SCAN+rVV10": 1.26, "optB88-vdW": 1.35, "RPBE": 1.49}, {"member": "Ni(111)", "rev-vdW-DF2": 1.28, "r²SCAN+rVV10": 1.29, "optB88-vdW": 1.33, "RPBE": 1.38}, {"member": "Pt(111)", "rev-vdW-DF2": 1.4, "r²SCAN+rVV10": 1.52, "optB88-vdW": 1.45, "RPBE": 1.42}, {"member": "Rh(111)", "rev-vdW-DF2": 1.48, "r²SCAN+rVV10": 1.53, "optB88-vdW": 1.58, "RPBE": 1.65}, {"member": "Ru(10-15)", "rev-vdW-DF2": 1.26, "r²SCAN+rVV10": 1.41, "optB88-vdW": 1.31, "RPBE": 1.26}], "agreement": {"margin": 0.05, "all methods but RPBE": {"on_each_member's_sign": {"agree": 8, "disagree": 0}, "on_each_pair's_order": {"agree": 12, "disagree": 1, "too_close_to_tell": 15}}, "all methods": {"on_each_member's_sign": {"agree": 8, "disagree": 0}, "on_each_pair's_order": {"agree": 10, "disagree": 7, "too_close_to_tell": 11}}, "r²SCAN+rVV10 against rev-vdW-DF2": {"on_each_member's_sign": {"agree": 8, "disagree": 0}, "on_each_pair's_order": {"agree": 12, "disagree": 0, "too_close_to_tell": 16}, "mean_difference": 0.0738, "mean_absolute_difference_as_percent_of_the_mean_size": 5.7, "mean_absolute_difference_in_changes_between_members_as_percent_of_their_mean_size": 58.8}, "optB88-vdW against rev-vdW-DF2": {"on_each_member's_sign": {"agree": 8, "disagree": 0}, "on_each_pair's_order": {"agree": 13, "disagree": 0, "too_close_to_tell": 15}, "mean_difference": 0.07, "mean_absolute_difference_as_percent_of_the_mean_size": 5.4, "mean_absolute_difference_in_changes_between_members_as_percent_of_their_mean_size": 32.1}, "RPBE against rev-vdW-DF2": {"on_each_member's_sign": {"agree": 8, "disagree": 0}, "on_each_pair's_order": {"agree": 11, "disagree": 2, "too_close_to_tell": 15}, "mean_difference": 0.085, "mean_absolute_difference_as_percent_of_the_mean_size": 6.5, "mean_absolute_difference_in_changes_between_members_as_percent_of_their_mean_size": 104.4}}}]}